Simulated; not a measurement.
{"formula": "Ni12SnSb3", "space_group": "P4/mmm", "property": "relaxed structure and formation energy", "method": {"name": "r²SCAN", "program": "dft", "known_error": "On alloys and other crystals with few anions or none in our tests, it missed measured formation enthalpies by 0.05 eV per atom and volumes by 1.5% on average. Its competing phases and elements may have used any of our builds. Put on one zero, their energies agreed within 0.13 meV per atom in nine of ten, but about one magnetic run in fifty ended in another state."}, "notes": ["A learned potential took the relaxation's first steps, and DFT finished it. No distortion of lower symmetry was looked for, except any that an order of spins or orbitals brings, so the crystal may be unstable against one.", "The values with spin–orbit coupling rest on a further run, with no atom moved. All the others leave it out.", "The hull is built from a list of measured and predicted phases of these elements, in the same method. Most of those were relaxed by a learned potential and then loosely by DFT, which in a few left the potential's cell as it was.", "In our tests the cohesive energies of 22 transition metals missed by 0.4 eV per atom on average, and a compound carries its elements' errors in proportion.", "The states at the Fermi level are averaged over about 0.1 eV.", "A label such as Ni1 counts that element's sites, in the structure's order.", "The formation energy is relative to ferromagnetic fcc Ni, grey Sn and rhombohedral Sb.", "Our list of phases has no other structure of this formula, so none was compared.", "r²SCAN puts grey tin, the reference for Sn, about 0.1 eV per atom too far below white tin, the metal (against the real difference in Mehl et al., arXiv:2010.07168). So a metal's formation energy can be about 0.1 eV too high for each Sn atom, as our fit to measured intermetallics also finds, with a wide scatter. That changes its energy above the hull only where elemental Sn is a competing phase."], "values": {"formation_energy_eV_per_atom": -0.102, "energy_above_hull_meV_per_atom": 27, "cohesive_energy_eV_per_atom": 4.27, "band_gap_eV": 0.0, "states_at_fermi_level_per_eV_per_atom": 0.76, "unenhanced_sommerfeld_coefficient_mJ_per_K2_per_mol_of_atoms": 1.78, "density_g_per_cm3": 9.82, "volume_Å3_per_atom": 12.56, "magnetic_order": "none", "formation_energy_with_spin_orbit_eV_per_atom": -0.1, "band_gap_with_spin_orbit_eV": 0.0, "states_at_fermi_level_with_spin_orbit_per_eV_per_atom": 0.76, "dimensions_of_bonding": 3, "is_polar": false, "nearest_neighbours_Å": {"Ni–Sb": 2.59, "Ni–Ni": 2.6, "Ni–Sn": 2.61}, "neighbours": {"Ni1": "4 Sn at 2.61 Å and 8 Ni at 2.62 Å [cuboctahedron]", "Ni2, Ni3 and Ni5": "8 Ni at 2.60 to 2.61 Å and 4 Sb at 2.61 to 2.62 Å [cuboctahedron]", "Ni4": "2 Sb at 2.59 Å, 8 Ni (6 at 2.61 and 2 at 2.62 Å) and 2 Sn at 2.62 Å [cuboctahedron]", "Sn": "12 Ni (4 at 2.61 and 8 at 2.62 Å) [cuboctahedron]", "Sb1 and Sb2": "12 Ni at 2.59 to 2.62 Å [cuboctahedron]"}, "shortest_distances_of_other_pairs_Å": {"Sn–Sb": 3.68, "Sn–Sn": 3.69, "Sb–Sb": 3.69}, "lowest_mixture_of_other_formulas": [{"formula": "Ni", "share_of_atoms": 0.469}, {"formula": "NiSb", "space_group": "P6_3/mmc", "share_of_atoms": 0.375, "formation_energy_eV_per_atom": -0.255, "structure_is_from": "the Materials Project"}, {"formula": "Ni3Sn2", "space_group": "Pnma", "share_of_atoms": 0.156, "formation_energy_eV_per_atom": -0.215, "structure_is_from": "the Materials Project"}], "energy_above_that_mixture_meV_per_atom": 27}, "structure": {"cell": {"a": 3.69, "c": 14.761}, "sites": [["Ni", "1a", 0, 0, 0], ["Ni", "1b", 0, 0, 0.5], ["Ni", "2g", 0, 0, 0.2513], ["Ni", "4i", 0, 0.5, 0.126], ["Ni", "4i", 0, 0.5, 0.3751], ["Sn", "1c", 0.5, 0.5, 0], ["Sb", "1d", 0.5, 0.5, 0.5], ["Sb", "2h", 0.5, 0.5, 0.2493]], "relaxed_in": "r²SCAN", "before_relaxation": {"source": "a calculated one from the Alexandria database", "space_group": "P4/mmm", "cell": {"a": 3.734, "c": 14.906}, "sites": [["Ni", "1a", 0, 0, 0], ["Ni", "1b", 0, 0, 0.5], ["Ni", "2g", 0, 0, 0.2514], ["Ni", "4i", 0, 0.5, 0.1262], ["Ni", "4i", 0, 0.5, 0.3753], ["Sn", "1c", 0.5, 0.5, 0], ["Sb", "1d", 0.5, 0.5, 0.5], ["Sb", "2h", 0.5, 0.5, 0.2496]]}}, "notes_on_the_results": {"notes": ["The relaxed crystal is itself among the listed phases, one from Alexandria.", "No lower state came from starting with parallel or opposed spins."]}, "run_times": {"relaxation_and_ground_state": ["The learned potential PET-OMat, first guess at the structure, which DFT may not use (16 atoms): 8 s on 4 vCPUs (AMD EPYC).", "r²SCAN single point, 12 runs (16 atoms): from 26 s (196 k-points, light settings) to 85 s (196 k-points, spin-polarised, light settings) on 4 vCPUs (Intel Xeon), summing to 11 min.", "r²SCAN single point, 2 runs (16 atoms): 26 s (196 k-points, spin-polarised, light settings) and 34 s (1,014 k-points) on 16 vCPUs (Intel Xeon).", "r²SCAN relaxation (16 atoms, 196 k-points, 7 steps): 17 s on 16 vCPUs (Intel Xeon).", "r²SCAN single point with band energies (16 atoms, 256 k-points, bands at 123 k-points): 26 s on 16 vCPUs (Intel Xeon).", "r²SCAN single point with density of states (16 atoms, 98 k-points, 784-point k-mesh for the density of states): 14 s on 16 vCPUs (Intel Xeon).", "r²SCAN+SOC single point with density of states (16 atoms, 98 k-points, 784-point k-mesh for the density of states): 86 s on 16 vCPUs (Intel Xeon).", "Together these used 1.7 vCPU-hours."]}}